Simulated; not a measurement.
{"step": "NiCp(NO)* → Ni(NO)* + (Cp)*", "covered_by": "Cl*, 4 in the cell, or 3.8 a nm²", "abbreviations": {"Cp": "cyclopentadienyl, C5H5"}, "face": "δ-Ni₂Si(100)", "about": "Part of a network of reactions for the thermal atomic layer deposition of Ni2Si on itself. The slab was cut from the crystal at rev-vdW-DF2's lattice (a = 5.016, b = 3.715, c = 7.040 Å), and is 6.9 Å thick, with its lowest 44% of atoms held and Ni outermost. In rev-vdW-DF2 it had the lowest surface energy, by only 1 to 3%, of 57 endings of 9 low-index faces that aren't polar, each in its smallest cell, at chemical potentials midway between those of the film's equilibria with its two neighbouring solids. In rev-vdW-DF2's tests of this slab with Cl, CO and an adatom, a finer k-mesh than the energies' moved an energy of adsorption by up to 0.007 eV (0.5%), a wider cell (where the site was the same) by 0.009 eV (0.7%), and more held layers by 0.07 eV (5.0%), where the percentages are of those energies' mean size. The film is taken to be this form of the crystal, though it may grow in another, or be amorphous.", "method": "Plane-wave PAW DFT in our DFT code. rev-vdW-DF2 made the structures and vibrations, from starts that learned potentials proposed, and r²SCAN+rVV10, optB88-vdW and RPBE are single points on those structures. optB88-vdW is close kin to rev-vdW-DF2, so their agreement shows little. RPBE has no dispersion, so it binds large fragments too weakly, to the slab and to each other. A star marks what is adsorbed. Energies are electronic, with no zero-point energy unless they say so. PET-MAD ran with D3 dispersion. The slab is Ni48Si24, with its lowest 32 atoms held, in a cell of 1.05 nm² by 22.5 Å, with a dipole correction. Its k-mesh is 2×2 shifted for structures and 3×3 for energies, which are extrapolated from a Gaussian smearing of 0.2 eV. Each energy had a search for lower electronic states. rev-vdW-DF2's also tested for a magnet, and the other methods have spin only where it found one. In a bond or a structure the slab's atoms are marked (s) and the layer's (l), and z is from the slab's highest atom under the layer alone. Atoms count as bonded within 1.22 times the sum of their covalent radii plus 0.1 Å, and hollows of different stacking aren't told apart. Wavenumbers are with the slab held still, so by the reduced mass the stretch of a bond to one of its atoms is too low, by up to about half where that atom is much the lighter. The layer is held still too, so the stretch of a heavy atom's bond to one of its light atoms can be several times too low. The layer's copies are spectators, and whatever the equation names is added to them. Every structure has that same count, which stay whole on the slab but are arranged anew, and its energy is taken against the layer alone, as its own search arranged it, which needn't be the lowest way. What is added can squeeze the spectators into the rest of a small cell, which can cost more than on a wide face at this coverage. Only a metal atom that is added, bare or in a complex, may bond to spectators, and not if one of its ligands is their like. Any other bond to one counts as another species, and so as another step. Whether such a layer would form, or last at a process's temperature, isn't tested here. Each reactant and product is at its lowest found, in a cell of its own with the whole layer. But NiCp(NO)* was sought by landing the free molecule, so a lower form may lie behind a barrier. A path may pass through such a form, and the values still count from the given one.", "the_layer_alone_in_rev-vdW-DF2": {"copies_by_their_bonds": {"Cl to 2 Ni": 4}}, "search": "The learned potential PET-MAD began 32 scans, tried tops in 64 further arrangements of the spectators, and refined the lowest. A further search put DFT's top on the clean face among the spectators. DFT tried only the lowest few paths, and a lower one may exist. Moves between sites, of the spectators too, are taken to be faster than the step.", "known_errors": ["Against 15 barriers of small molecules on Ru, Rh, Ir and NiAl, derived from measurements (three are those of functionals that match molecular beams, one of them RPBE), the mean absolute error was 0.41 eV (46% of the mean size) in rev-vdW-DF2, 0.50 (55%) in r²SCAN+rVV10, 0.35 (39%) in optB88-vdW and 0.16 (18%) in RPBE. On average rev-vdW-DF2 put the 7 from the gas 0.56 eV (77%) too low, the 5 splittings on the surface 0.29 eV (31%) too low and the 3 recombinations 0.28 eV (22%) too high. In rev-vdW-DF2, 29 differences between them of over 0.2 eV (0.87 on average) were 58% off, and 86% had the right sign. So rev-vdW-DF2 missed our pass mark (0.2 eV and 25%, with differences under 50% off and 85% right in sign). RPBE met it. Trends between faces are barely tested. No measured case had a halogen, a precursor or a large ligand, or was on Mo or a silicide.", "In all 26 whole reactions that were checked against tabulated enthalpies (of metal halides, carbonyls and RuO₄), all four methods put the way from the gaseous precursor to the film too far uphill, by a mean 1.6 to 1.9 eV a molecule (47% to 57% of the mean size). Their spread doesn't show this error, and how it's shared among the steps is unknown.", "That check is of clean faces. Among spectators only two values were checked, water's binding among O on Ru and CO's barrier to burning among O on Rh (with 0.44 of a layer, against the measured 0.5), and the mean absolute error was 0.18 eV (20% of the mean size) in rev-vdW-DF2, 0.33 (37%) in r²SCAN+rVV10, 0.18 (21%) in optB88-vdW and 0.27 (30%) in RPBE. These are too few for a pass.", "A lower arrangement may exist. A fragment that is no step's reactant has seldom had such a start.", "Of 161 random states and tops on covered faces, a search twice as long from another seed found one lower by over 0.1 eV for 29 (18%), by 1.12 eV at most, and only a higher one for 25. It found one for 1 of the 2 that had none.", "In 14 random cases with no spin in the narrower cells, VASP's r²SCAN+rVV10 gave the saddles' heights over their two ends within 0.008 eV of this program's on average (1.0% of their mean size), and 0.04 eV at worst."], "outcome": "The top is a saddle that was converged on DFT's forces, with a negative curvature along its mode. DFT relaxations from its two sides gave the structures before and after it. Those could stop at 0.05 eV/Å, so either may be a shelf and no true minimum.", "top_above_the_reactants_eV": {"covered": {"rev-vdW-DF2": 1.25, "r²SCAN+rVV10": 1.37, "optB88-vdW": 1.19, "RPBE": 1.03, "range": "0.34 eV, 28% of their mean size (0.18 eV without RPBE)"}, "clean": {"rev-vdW-DF2": 1.08, "r²SCAN+rVV10": 1.2, "optB88-vdW": 1.05, "RPBE": 1.0}}, "top_above_the_free_molecule_eV": {"covered": {"rev-vdW-DF2": -1.3, "r²SCAN+rVV10": -1.63, "optB88-vdW": -1.4, "RPBE": 0.54, "range": "2.17 eV, 178% of their mean size (0.33 eV without RPBE)", "signs": "differ, but only by RPBE's"}, "clean": {"rev-vdW-DF2": -1.85, "r²SCAN+rVV10": -2.07, "optB88-vdW": -1.82, "RPBE": -0.34}}, "rise_of_the_top_from_the_clean_face_eV": {"rev-vdW-DF2": 0.55, "r²SCAN+rVV10": 0.45, "optB88-vdW": 0.42, "RPBE": 0.88, "range": "0.46 eV, 80% of their mean size (0.13 eV without RPBE)", "signs": "agree"}, "entrance": "PET-MAD pressed the molecule through the layer onto the slab and lifted it off in several ways, and DFT relaxed only the highest point of the lowest one or two, with the height of its centre held and springs that keep its bonds from stretching far, which can raise it. A point whose layer then moved by over 0.8 Å is passed over, so the easiest way in may be lower. It lay 3.0 Å from the slab, and at -0.48 eV against the free molecule in rev-vdW-DF2. So no clear barrier over the gas was seen, but the potential may hide one further in. The layer moved by up to 0.3 Å in that relaxation, so a point further in may lie higher.", "rates": {"about": "By transition-state theory, at kT/h over the highest in free energy of the top and the two sides, with no tunnelling, diffusion or count of equivalent paths. Where two fragments meet, a constant is per site, and is to be multiplied by both coverages. The adsorbate's atoms vibrate harmonically on a rigid slab, with imaginary modes and those under 50 cm⁻¹ raised to that, which understates the entropy of what is loosely bound. They leave out the layer's own vibrations and the entropy of its arrangements. The products apart have no energy here, so no rise to them is counted.", "°C": [200, 300, 400], "forward": {"rev-vdW-DF2_zero_point_change_to_the_top_eV": -0.03, "rev-vdW-DF2_prefactor_over_the_top_at_300_°C_per_s": "3.9e+13", "log10_rate_constant_per_s": {"rev-vdW-DF2": [0.4, 2.8, 4.4], "r²SCAN+rVV10": [-0.9, 1.7, 3.5], "optB88-vdW": [1.2, 3.4, 5.0], "RPBE": [2.8, 4.8, 6.1], "range": [3.7, 3.1, 2.6], "range_without_RPBE": [2.1, 1.7, 1.5]}}, "from_the_gas": {"about": "Of an ideal gas that is trapped at every collision, and then either leaves or takes this step, on 15 sites a nm². It assumes a free way to where the path begins, which may be a ready hole in the layer, so the real chance may be orders of magnitude lower.", "collisions_per_site_and_s_at_10_Pa": [6500.0, 5900.0, 5500.0], "log10_chance_per_collision_if_the_way_in_is_free": {"rev-vdW-DF2": [0.0, 0.0, 0.0], "r²SCAN+rVV10": [0.0, 0.0, 0.0], "optB88-vdW": [0.0, 0.0, 0.0], "RPBE": [-10.0, -8.9, -8.1], "range": [10.0, 8.9, 8.1], "range_without_RPBE": [0.0, 0.0, 0.0]}}}, "in_rev-vdW-DF2": {"apart": {"NiCp(NO)*": "Ni to 4 Ni and 2 Si; C to 1 Ni (×4); N to 1 Ni"}, "along_the_path": {"before": {"eV_against_the_top_on_the_structures_mesh": -0.9, "parting_Ni1–C6_Å": 2.08, "bonded": "Ni to 3 Ni and 2 Si; C to 1 Ni (×3); N to 1 Ni"}, "top": {"eV_against_the_top_on_the_structures_mesh": 0.0, "parting_Ni1–C6_Å": 2.67, "bonded": "Ni to 4 Ni and 2 Si; C to 1 Ni (×3)"}, "after": {"eV_against_the_top_on_the_structures_mesh": -0.21, "parting_Ni1–C6_Å": 3.39, "bonded": "Ni to 3 Ni and 3 Si; C to 1 Ni (×3)"}}, "at_the_top": {"bonds_to_the_slab_Å": {"Ni1–Si(s)": [2.36, 2.4], "Ni1–Ni(s)": [2.5, 2.62, 2.65, 2.67], "C2–Ni(s)": [2.15], "C8–Ni(s)": [2.08], "C10–Ni(s)": [2.16]}, "own_bonds_Å": {"C2–C4": 1.44, "C4–C6": 1.4, "C6–C8": 1.45, "C2–C10": 1.48, "C8–C10": 1.42, "Ni1–N12": 1.7, "N12–O13": 1.16}, "bader_charge_e": -0.1, "bader_charges_e": {"Ni1": 0.26, "C2": -0.15, "C4": -0.06, "C6": -0.06, "C8": -0.13, "C10": -0.14, "N12": 0.13, "O13": -0.33}, "work_function_eV": {"the_layer_alone": 5.83, "with_it": 5.26}, "wavenumbers_cm-1": "168i 33 88 95 114 139 151 153 171 199 225 278 289 509 572 587 706 742 771 784 802 859 876 961 992 1032 1046 1069 1238 1272 1317 1365 1400 1785 3045 3064 3123 3136 3142", "to_the_nearest_spectators_Å": ["H11–Cl(l) 2.39", "H3–Cl(l) 2.94", "O13–Cl(l) 3.02"], "structure_Å": "Ni1 0.00 0.00 0.45; C2 2.74 1.95 1.95; H3 3.77 1.94 2.32; C4 1.75 1.02 2.41; H5 1.96 0.00 2.72; C6 0.51 1.67 2.48; H7 -0.40 1.28 2.93; C8 0.67 3.06 2.12; H9 -0.03 3.86 2.41; C10 2.05 3.25 1.81; H11 2.58 4.19 1.93; N12 -0.57 -0.92 1.77; O13 -1.14 -1.33 2.69; Ni(s) -0.28 -0.30 -2.01; Ni(s) 1.38 1.41 -1.34; Si(s) 1.95 -0.73 -0.73; Si(s) -0.79 1.94 -0.63; Ni(s) 0.32 -2.34 -0.75; Ni(s) -2.32 0.23 -0.74; Ni(s) 3.41 0.87 0.21; Ni(s) 0.77 3.51 0.09; Cl(l) 3.30 6.38 1.27; Cl(l) 5.95 3.61 1.29; Cl(l) -1.27 -4.31 2.20"}}, "doubts": ["Some of these results are doubtful; see the notes after them."], "notes_on_the_results": {"doubts": ["NiCp(NO)* has a ring that lies on the surface, and holds its Ni by only one carbon, so it's well on the way to splitting.", "NiCp(NO)* on the clean face has a ring that lies on the slab, and holds its Ni by only one carbon, so it's well on the way to splitting."]}, "run_times": ["a search for a fragment's layers with the learned potential PET-MAD (86 atoms): 2,637 s on 16 vCPUs (AMD EPYC).", "anneals by molecular dynamics, and relaxations with a learned potential, and not DFT (76 atoms): 94 s on one shared H100.", "relaxations with a learned potential, and not DFT (76 atoms): 1 s on one shared H100.", "rev-vdW-DF2 relaxation of a slab in our DFT code, 5 runs (76 atoms): 39 to 86 s each on 16 vCPUs (AMD EPYC).", "rev-vdW-DF2 single point on a slab in our DFT code, with a search for lower electronic states, 3 runs (76 to 89 atoms): 18 to 612 s each on 16 vCPUs (AMD EPYC, Intel Xeon).", "a search for a fragment's poses with the learned potential PET-MAD (85 atoms): 647 s on 16 vCPUs (AMD EPYC).", "a search for a step's saddles with the learned potential PET-MAD, 3 runs (85 to 89 atoms): 869 to 2,052 s each on 16 vCPUs (AMD EPYC, Intel Xeon).", "a search for a fragment's poses among spectators with the learned potential PET-MAD (89 atoms): 814 s on 16 vCPUs (AMD EPYC).", "rev-vdW-DF2 search for a saddle and its ends in our DFT code, with the learned potential PET-MAD choosing the steps, 2 runs (89 atoms): 892 to 1,139 s each on 16 vCPUs (Intel Xeon).", "r²SCAN+rVV10 single point on a slab in our DFT code, with a search for lower electronic states, 2 runs (76 to 89 atoms): 155 to 192 s each on 16 vCPUs (AMD EPYC, Intel Xeon).", "optB88-vdW single point on a slab in our DFT code, with a search for lower electronic states, 2 runs (76 to 89 atoms): 67 to 160 s each on 16 vCPUs (AMD EPYC, Intel Xeon).", "RPBE single point on a slab in our DFT code, with a search for lower electronic states, 2 runs (76 to 89 atoms): 44 to 96 s each on 16 vCPUs (AMD EPYC, Intel Xeon).", "rev-vdW-DF2 force constants of an adsorbate by finite differences in our DFT code, 3 runs (89 atoms): 525 to 702 s each on 16 vCPUs (Intel Xeon)."]}